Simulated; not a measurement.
{"formula": "Cs4CaMg3F12", "space_group": "R-3m", "property": "Seebeck coefficient against doping and temperature", "of": {"carriers": "holes"}, "method": {"name": "Boltzmann equation at a constant relaxation time, on HSE06's bands with spin–orbit coupling, as our own script fitted them to its levels and r²SCAN's", "program": "The DFT code and BoltzTraP2 26.3.1", "known_error": "In our only tests with gaps over 1 eV in r²SCAN, on three oxides and TiCoSb, whose gaps reach 2.2 eV, it fell short of all 14 measured coefficients, typically by a third. Our checks add no k-points between the lines that a note describes, so a value can occasionally be off by several times what they show, above all where many bands cross near an edge, as in a supercell."}, "notes": ["Each mass is that of one parabolic band with as many holes and the same conductivity or Seebeck coefficient.", "While one sign of carrier conducts, the coefficient depends on how the relaxation time changes with energy, and not on its length. The second set of values has scattering in proportion to the density of states, which in doped crystals missed measurements by more, nearly always falling short, and sometimes had the wrong sign.", "Doping only moves the Fermi level in the static crystal's bands, which is crude at 10²¹ per cm³. Phonon drag and polarons are left out, and whether the crystal can be so doped or so heated isn't calculated.", "The remaining notes are on the crystal's structure and ground state.", "The gap of a halide in r²SCAN is typically 25 to 35% too narrow, by our tests."], "caution": "Some of these results are doubtful; see the notes after them.", "structure": {"cell": {"a": 6.236, "c": 29.892}, "sites": [["Cs", "6c", 0, 0, 0.1313], ["Cs", "6c", 0, 0, 0.2835], ["Ca", "3a", 0, 0, 0], ["Mg", "3b", 0, 0, 0.5], ["Mg", "6c", 0, 0, 0.409], ["F", "18h", 0.1383, 0.8617, 0.4565], ["F", "18h", 0.1573, 0.8427, 0.6246]], "relaxed_in": "r²SCAN", "starting_structure": "a measured one from the Crystallography Open Database"}, "values": {"net_doping_per_cm3": [1e+18, 1e+19, 1e+20, 1e+21], "seebeck_coefficient_microvolt_per_K": {"300 K": [799, 601, 402, 200], "600 K": [844, 645, 447, 248], "900 K": [881, 683, 484, 286]}, "seebeck_coefficient_with_scattering_by_density_of_states_microvolt_per_K": {"300 K": [772, 573, 376, 182], "600 K": [822, 624, 425, 226], "900 K": [859, 660, 462, 264]}, "seebeck_coefficient_by_axis_microvolt_per_K": {"a": {"300 K": [799, 601, 402, 199], "600 K": [840, 642, 443, 243], "900 K": [875, 676, 478, 279]}, "c": {"300 K": [null, null, null, null], "600 K": [null, null, null, null], "900 K": [null, null, null, null]}}, "conductivity_over_relaxation_time_1e18_per_ohm_m_s": {"300 K": [0.0018, 0.018, 0.18, 1.7], "600 K": [0.0012, 0.012, 0.12, 1.2], "900 K": [0.00091, 0.0091, 0.091, 0.88]}, "conductivity_over_relaxation_time_by_axis_1e18_per_ohm_m_s": {"a": {"300 K": [0.0026, 0.026, 0.26, 2.5], "600 K": [0.0018, 0.018, 0.18, 1.7], "900 K": [0.0013, 0.013, 0.13, 1.2]}, "c": {"300 K": [null, null, null, null], "600 K": [null, null, null, null], "900 K": [null, null, null, null]}}, "fermi_level_below_the_valence_band_top_eV": {"300 K": [-0.19, -0.13, -0.07, 0.0], "600 K": [-0.42, -0.3, -0.18, -0.06], "900 K": [-0.68, -0.5, -0.32, -0.13]}, "conductivity_mass_in_electron_masses": {"300 K": [16, 16, 16, 16], "600 K": [23, 23, 23, 24], "900 K": [31, 31, 31, 32]}, "seebeck_mass_in_electron_masses": {"300 K": [11, 11, 11, 9.6], "600 K": [7.5, 7.5, 7.5, 7.2], "900 K": [6.7, 6.7, 6.7, 6.6]}, "highest_power_factor_over_relaxation_time_1e10_W_per_m_K2_s": {"300 K": 6.9, "600 K": 7.2, "900 K": 7.2}, "doping_at_that_power_factor_per_cm3": {"300 K": 1e+21, "600 K": 1e+21, "900 K": 1e+21}, "seebeck_coefficient_at_that_power_factor_microvolt_per_K": {"300 K": 200, "600 K": 248, "900 K": 286}, "gap_of_these_bands_eV": 9.15}, "ground_state": {"method": "r²SCAN", "program": "dft", "energy_above_hull_meV_per_atom": 0, "magnetic_order": "none"}, "notes_on_the_results": {"notes": ["The holes are so heavy that they may hop rather than move in bands, which the calculation assumes.", "The bands are r²SCAN's, corrected by a fit to HSE06's own levels at 34 k-points. Near the edges the fit misses a point that is left out of it by about 7 meV, on average.", "The bands have a gap of 9.15 eV, against a gap of 7.97 eV in r²SCAN with spin–orbit coupling.", "Within 0.3 eV of their top, the valence bands have maxima at Γ (one valley), at the zone-boundary point k = (0, 0, 1.5) (one valley, 0.06 eV lower), at the zone-boundary point k = (0.5, 0, 0.5) (3 valleys, 0.08 eV lower), at Γ (one valley, 0.11 eV lower) and further off at other points. Here k is in the reciprocal axes of the conventional cell. Valleys with a barrier of under 15 meV between them count as one. Where two bands cross, the interpolation can make the crossing look like a valley.", "The sums count the calculated bands' states within 1.2 eV of the band edges, with BoltzTraP2's limit on the Fermi function's argument (fd._FD_XMAX) set to 60. For the second set, our script finds the mean squared velocity at each energy in bins of 0.005 meV, on up to eight randomly shifted k-meshes.", "BoltzTraP2 interpolated the bands from 146 k-points that symmetry leaves distinct, and misses further points near the edges by about 3 meV. The crystal's lattice planes lie up to 10.0 Å apart, so each k-point near a band edge was put on a line of 12 across the zone, at right angles to those planes. As a check, the sums were repeated with lines of half as many, and with a Fourier series that is smoother from one line to the next, each time with other random shifts. That changes the given tables of Seebeck coefficients and conductivities by 2% or less, with a coefficient's size taken as at least 86 μV/K and at most 500. Any that it changes by over 5%, or doesn't give, is null, as is an axis's coefficient wherever its conductivity is. So is any mass or power factor that rests on one, or itself changes by over 10%, or whose best doping isn't settled.", "The values without an axis are for grains of all orientations side by side. It can conduct under 5% as well along c as it does at best, so the coefficient there is of little use.", "The highest power factor is sought among the dopings of 10¹⁷ to 10²¹ per cm³ that give the coefficient the carriers' own sign, and leave the Fermi level within 0.5 eV of the gap. At 300, 600 and 900 K it is still rising at one of those limits."]}, "run_times": {"this_property": ["r²SCAN+SOC single point with band energies, 5 runs (20 atoms, 32 k-points): from 11 s (bands at 4 k-points) to 42 s (bands at 56 k-points) on 16 vCPUs, summing to 1.9 min.", "Gaussian-process model of a hybrid's correction to the bands, 3 runs: 1 to 2 s each on 4 vCPUs (Intel Xeon), summing to 4 s.", "HSE06+SOC single point with band energies, 3 runs (20 atoms, 16 k-points, light settings): from 56 s (bands at 9 k-points) to 62 s (bands at 12 k-points) on 32 vCPUs (AMD EPYC), summing to 3.0 min.", "r²SCAN+SOC single point with band energies (20 atoms, 32 k-points, bands at 92 k-points): 49 s on 16 vCPUs (Intel Xeon).", "BoltzTraP2, band interpolation and Boltzmann transport, 3 runs (20 atoms, 27 bands): from 43 s (146 irreducible k-points) to 50 s (106 irreducible k-points) on 4 vCPUs (AMD EPYC), summing to 2.4 min.", "BoltzTraP2, band interpolation and search for valleys (20 atoms, 27 bands, 60 irreducible k-points): 2 s on 4 vCPUs (AMD EPYC).", "Together these used 2.5 vCPU-hours."]}}